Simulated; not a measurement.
{"title": "The resistivity that dilute Ru adds to Al3Nb", "method": "Plane-wave PAW DFT in our DFT code, at 570 eV with a Fermi–Dirac smearing of 0.1 eV. In a small cell of 64 sites, r²SCAN relaxed each defect from one or more shaken starts with no symmetry, and the lowest end was searched for lower electronic and magnetic states in each functional but LAK, which is run without spin, and only where r²SCAN finds no moment. A moment that gains under 0.01 eV is dropped. That form, and up to two within 0.2 eV of it, were then relaxed with their symmetry held in a large cell of 256 sites at the crystal's own lattice, which chose between them. The resistivity is that of a lone defect in the infinite metal, to all orders in the large cell's self-consistent potential (on 5×5×5 k-points), and is averaged over its equivalent sites and orientations. One at.% is one defect for each 100 of the crystal's atoms. The final runs, which give the resistivities, moments and energies (but for those of the next lowest ends), have a smearing of 0.03 eV instead, unless a doubt says otherwise. They start from the structures and moments that were found with 0.1 eV, and have no spin where there were no moments. PBEsol, RPBE and LAK take the same structure, scaled to their own volume of the crystal. It's the cold, dilute limit, with no phonons, clusters or Kondo effect, and with no spin–orbit coupling unless that is named.", "our tests": "In our r²SCAN tests on about ten symmetric defects in six good metals, a denser mesh or a smearing of 0.04 eV changed the resistivity by at most 2%, and a cell of half the size by at most 4% (or 5% for one very weak scatterer). On 28 impurities' places, about twice as many fresh starts of the same kinds found nothing lower by more than about 0.01 eV, but other kinds of start often did. The functionals' spread is no bound on the error. In the cases that have a smearing of 0.03 eV and a denser mesh, one or three fewer divisions changed about 1,000 resistivities with no moment by a median 0.1%, and none by over 10%. Of those with a moment, they changed 2 of 164 in compounds by over 10%, and 8 of 57 in elements. In nonmagnetic hosts they changed the cells' moments by a median 6%, and about one in six by over 20%. The lab check had a smearing of 0.1 eV. Where H, B, C, N, O, F, P, S, Cl or Ar stands for a host atom, it was also searched from farther off that site. That found a lower form or pair at about one site in five, as their records say. Other guests had that search only in a few roomy hosts. About 600 of the searched sites also had a wider search in VASP, which led to a still lower form or pair at about 4% of them, so some of the rest probably have one too.", "lab check": "This method passed its lab check on elemental metals. The main method differed from the measured residual resistivities of 67 solutes and vacancies, in 12 elemental metals, by 30% on average, where our limit for passing is 35%. The 6 vacancies were off by a factor of 1.6 on average (5 too high), and the 12 solutes in cobalt by a factor of 1.6 on average (11 too low). The worst was a magnetic solute, too low by a factor of 4.9 in r²SCAN, but within a quarter in three other functionals. The main method differed from 6 less certain values, among them Ru's only two, by a factor of 2.3 on average. We found no measurement for Rh, Ir or a compound.", "host": {"formula": "Al3Nb", "structure": "D022", "space group": "I4/mmm (139)", "a, b and c in r²SCAN, Å": [3.835, 3.835, 8.579]}, "defects": [{"defect": "Ru on the Al site 2b", "the added resistivity in the dilute limit, in µΩ·cm per at.%, as a mean over directions": {"r²SCAN": 220.0, "PBEsol": 216.0, "RPBE": 220.0, "LAK": 216.0}, "the methods' range, as % of their mean": 2, "that resistivity along each axis, in r²SCAN": {"a": 261.0, "c": 138.0}, "that resistivity from the small cell, in r²SCAN": {"relaxed": 235.0, "with the host's atoms left on their sites": 267.0}, "the relaxed defect, in r²SCAN": {"nearest atoms' distances from it, Å (and those of their sites in the perfect crystal)": ["4 Nb at 2.74 (2.71)", "8 Al at 2.82 (2.88)"], "largest move of a host atom, Å": 0.05, "swelling of the crystal at a fixed number of sites, Å³, from the stress": 0.4, "Bader charge, e": -1.83, "host atoms' median Bader charges, e": {"Nb": -0.58}}, "search": {"starts": 1}, "doubts": ["Some of these results are doubtful; see the notes after them."], "notes_on_the_results": {"doubts": ["Defects add very much in this crystal, as they do in semimetals. The value is only the slope at vanishing concentration, with the pure, cold crystal's Fermi level. A whole at.% would shift and blur the bands, and may add far less, as it may at room temperature."]}}, {"defect": "Ru on the Al site 4d", "the added resistivity in the dilute limit, in µΩ·cm per at.%, as a mean over directions": {"r²SCAN": 402.0, "PBEsol": 342.0, "RPBE": 344.0, "LAK": 422.0}, "the methods' range, as % of their mean": 21, "that resistivity along each axis, in r²SCAN": {"a": 382.0, "c": 441.0}, "that resistivity from the small cell, in r²SCAN": {"relaxed": 472.0, "with the host's atoms left on their sites": 532.0}, "the relaxed defect, in r²SCAN": {"nearest atoms' distances from it, Å (and those of their sites in the perfect crystal)": ["4 Al at 2.63 (2.71)", "4 Al at 2.71 (2.88)", "4 Nb at 2.94 (2.88)"], "largest move of a host atom, Å": 0.18, "swelling of the crystal at a fixed number of sites, Å³, from the stress": 1.5, "Bader charge, e": -2.97, "host atoms' median Bader charges, e": {"Nb": -0.58}}, "search": {"starts": 1}, "doubts": ["Some of these results are doubtful; see the notes after them."], "notes_on_the_results": {"doubts": ["Defects add very much in this crystal, as they do in semimetals. The value is only the slope at vanishing concentration, with the pure, cold crystal's Fermi level. A whole at.% would shift and blur the bands, and may add far less, as it may at room temperature.", "The small cell's value is 17% higher, so the large one's may not have converged."]}}, {"defect": "Ru on the Nb site", "the added resistivity in the dilute limit, in µΩ·cm per at.%, as a mean over directions": {"r²SCAN": 128.0, "PBEsol": 115.0, "RPBE": 117.0, "LAK": 144.0}, "the methods' range, as % of their mean": 23, "that resistivity along each axis, in r²SCAN": {"a": 125.0, "c": 134.0}, "that resistivity from the small cell, in r²SCAN": {"relaxed": 137.0, "with the host's atoms left on their sites": 196.0}, "the relaxed defect, in r²SCAN": {"nearest atoms' distances from it, Å (and those of their sites in the perfect crystal)": ["2 Al at 2.60 (2.64)", "2 Al at 2.70 (2.78)", "2 Al at 2.81 (2.81)", "4 Al at 2.87 (2.88)", "2 Al at 2.94 (2.94)"], "largest move of a host atom, Å": 0.08, "distance from the site's middle, Å": 0.1, "swelling of the crystal at a fixed number of sites, Å³, from the stress": -5.9, "Bader charge, e": -2.55, "host atoms' median Bader charges, e": {"Nb": -0.59}}, "search": {"starts": 1}, "doubts": ["Some of these results are doubtful; see the notes after them."], "notes_on_the_results": {"doubts": ["Defects add very much in this crystal, as they do in semimetals. The value is only the slope at vanishing concentration, with the pure, cold crystal's Fermi level. A whole at.% would shift and blur the bands, and may add far less, as it may at room temperature."]}}], "where it sits": {"about": "Each place's energy over the lowest one's, in eV, with any host atom that it replaces returned to the crystal. Vibrations are left out, and this doesn't say how much dissolves. The energies depend on the host's chemical potentials, and are given at the two outer bounds, where one of its own point defects costs nothing. A compound that forms a second phase first can stop an eV or more short of either. A functional is left out if those defects lack it, or if in it they would form by themselves. A place that is lowest at both bounds is lowest at any composition, and otherwise these don't settle it.", "at the bound that is rich in Al": {"on the Al site 2b": {"r²SCAN": 4.19, "PBEsol": 3.86, "RPBE": 3.6}, "on the Al site 4d": {"r²SCAN": 3.74, "PBEsol": 3.34, "RPBE": 3.09}, "on the Nb site": {"r²SCAN": 0.0, "PBEsol": 0.0, "RPBE": 0.0}}, "at the bound that is rich in Nb": {"on the Al site 2b": {"r²SCAN": 0.45, "PBEsol": 0.52, "RPBE": 0.51}, "on the Al site 4d": {"r²SCAN": 0.0, "PBEsol": 0.0, "RPBE": 0.0}, "on the Nb site": {"r²SCAN": 0.51, "PBEsol": 0.61, "RPBE": 0.59}}, "halfway between those": {"on the Al site 2b": {"r²SCAN": 2.07, "PBEsol": 1.88, "RPBE": 1.76}, "on the Al site 4d": {"r²SCAN": 1.61, "PBEsol": 1.36, "RPBE": 1.25}, "on the Nb site": {"r²SCAN": 0.0, "PBEsol": 0.0, "RPBE": 0.0}}}, "series": ["The resistivity of Ru in place of an atom in conductors for wiring (those whose own defects typically add over 60 µΩ·cm per at.%)", "The resistivity of foreign atoms on the Al site 2b of Al3Nb", "The resistivity of foreign atoms on the Al site 4d of Al3Nb", "The resistivity of foreign atoms on the Nb site of Al3Nb"], "structures, in r²SCAN": {"crystal": {"primitive vectors, Å": [[-3.8346, 0.0, 0.0], [0.0, 3.8346, 0.0], [1.9173, -1.9173, -4.2896]], "atoms, Å": ["Al -1.9173 1.9173 0", "Al 0 1.9173 -2.1448", "Al -1.9173 0 -2.1448", "Nb 0 0 0"], "supercell, in primitive vectors": [[2, 2, 4], [-1, -5, -2], [3, -1, -2]]}, "Ru on the Al site 2b": {"place in the crystal, Å": [-1.917, 1.917, 0.0], "nearest atoms, from there": ["Ru 0 0 0", "Nb -1.936 1.936 0", "Nb 1.936 -1.936 0", "Nb 1.936 1.936 0", "Nb -1.936 -1.936 0", "Al 1.891 0 -2.098", "Al 0 -1.891 -2.098", "Al 0 1.891 2.098", "Al -1.891 0 2.098", "Al 0 1.891 -2.098", "Al -1.891 0 -2.098", "Al 0 -1.891 2.098", "Al 1.891 0 2.098", "Al 0 -3.833 0", "Al 0 3.833 0", "Al -3.833 0 0", "Al 3.833 0 0", "Nb 0 0 -4.285", "Nb 0 0 4.285"]}, "Ru on the Al site 4d": {"place in the crystal, Å": [0.0, 1.917, -2.145], "nearest atoms, from there": ["Ru 0 0 0", "Al -1.856 -1.856 0", "Al -1.856 1.856 0", "Al 1.856 1.856 0", "Al 1.856 -1.856 0", "Al -1.845 0 1.982", "Al 0 1.845 -1.982", "Al 0 -1.845 -1.982", "Al 1.845 0 1.982", "Nb -1.969 0 -2.18", "Nb 0 -1.969 2.18", "Nb 0 1.969 2.18", "Nb 1.969 0 -2.18", "Al 0 -3.853 -0.003", "Al 0 3.853 -0.003", "Al -3.853 0 0.003", "Al 3.853 0 0.003", "Al 0 0 -4.282", "Al 0 0 4.282", "Al -3.832 1.923 -2.13", "Al -1.923 -3.832 2.13", "Al 3.832 1.923 -2.13", "Al -1.923 3.832 2.13", "Al -3.832 -1.923 -2.13", "Al 1.923 -3.832 2.13", "Al 3.832 -1.923 -2.13", "Al 1.923 3.832 2.13"]}, "Ru on the Nb site": {"place in the crystal, Å": [0.0, 0.0, 0.0], "nearest atoms, from there": ["Ru 0 0.096 0", "Al -1.851 -1.869 0", "Al 1.851 -1.869 0", "Al -1.89 1.883 0", "Al 1.89 1.883 0", "Al -1.922 0.007 -2.13", "Al -1.922 0.007 2.13", "Al 1.922 0.007 2.13", "Al 1.922 0.007 -2.13", "Al 0 -1.925 -2.129", "Al 0 -1.925 2.129", "Al 0 1.928 -2.131", "Al 0 1.928 2.131", "Nb 0 3.842 0", "Nb -3.848 -0.003 0", "Nb 3.848 -0.003 0", "Nb 0 -3.869 0", "Al 0 0.003 -4.281", "Al 0 0.003 4.281", "Al -3.829 -1.916 -2.13", "Al 3.829 -1.916 -2.13", "Al -3.829 -1.916 2.13", "Al 3.829 -1.916 2.13"]}}, "run_times": ["r²SCAN relaxation of the perfect crystal in our DFT code (4 atoms): 12 s on 8 vCPUs (AMD EPYC).", "r²SCAN relaxations from several starts, without symmetry, in our DFT code, 3 runs (64 atoms): 277 to 815 s each on 16 vCPUs (AMD EPYC, AMD EPYC 9755, Intel Xeon Platinum 8259CL).", "r²SCAN search for lower electronic states in our DFT code, 3 runs (64 atoms): 391 to 616 s each on 16 vCPUs (Intel Xeon 6975P-C).", "PBEsol stresses of the perfect crystal, for its volume, in our DFT code (4 atoms): 12 s on 8 vCPUs (AMD EPYC).", "PBEsol search for lower electronic states in our DFT code, 3 runs (64 atoms): 113 to 256 s each on 16 vCPUs (Intel Xeon 6975P-C, Intel Xeon Platinum 8259CL).", "RPBE stresses of the perfect crystal, for its volume, in our DFT code (4 atoms): 12 s on 8 vCPUs (AMD EPYC).", "RPBE search for lower electronic states in our DFT code, 3 runs (64 atoms): 124 to 194 s each on 16 vCPUs (Intel Xeon 6975P-C).", "r²SCAN relaxation in our DFT code, 3 runs (256 atoms): 389 to 1,113 s each on 16 vCPUs (Intel Xeon, Intel Xeon 6975P-C).", "r²SCAN residual resistivity in our DFT code, 12 runs (64 to 256 atoms): 10 to 69 s each on one H100.", "r²SCAN single point on the perfect supercell in our DFT code, 2 runs (64 to 256 atoms): 6 to 126 s each on 16 vCPUs (AMD EPYC, Intel Xeon).", "r²SCAN single point on the perfect supercell in our DFT code (256 atoms): 10 s on one H100.", "PBEsol residual resistivity in our DFT code, 6 runs (256 atoms): 27 to 48 s each on one H100.", "PBEsol single point on the perfect supercell in our DFT code (256 atoms): 89 s on 16 vCPUs (Intel Xeon).", "PBEsol single point on the perfect supercell in our DFT code (256 atoms): 9 s on one H100.", "RPBE residual resistivity in our DFT code, 6 runs (256 atoms): 32 to 60 s each on one H100.", "RPBE single point on the perfect supercell in our DFT code (256 atoms): 59 s on 16 vCPUs (AMD EPYC).", "RPBE single point on the perfect supercell in our DFT code (256 atoms): 26 s on one H100.", "LAK stresses of the perfect crystal, for its volume, in our DFT code (4 atoms): 38 s on 8 vCPUs (Intel Xeon).", "LAK residual resistivity in our DFT code, 6 runs (256 atoms): 38 to 61 s each on one H100.", "r²SCAN stresses of the perfect crystal, for its volume, in our DFT code (4 atoms): 24 s on 8 vCPUs (AMD EPYC)."]}